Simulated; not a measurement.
{"material": "amorphous SiO₂/largely crystalline HfO₂ with an oxide layer of 75% Ce and 25% Al", "family": "dipole layers between amorphous silica and largely crystalline hafnia", "design": {"dopant": "Al", "codopant": "Ce", "share": 75}, "added_cations_1e14_per_cm2": {"Al": 1.81, "Ce": 5.44}, "method": "Learned potentials made this structure. NEP89 quenched the two films, and PET-MAD relaxed them, and then, with every mass set to 25 u, melted the middle of the stack at 5000 K, held it at 3200 K for 4.5 ps, cooled it to 1400 K in 9 ps and then to 100 K, and relaxed it. r²SCAN at 500 eV (PAW, Γ point, dipole correction) then relaxed it for up to 12 steps, towards 0.12 eV/Å. Atoms tagged 0 stayed where the potentials put them, and those tagged 2 moved as one body. The undoped stacks' and crystalline oxides' values were calculated beforehand in the DFT code, with the same PAW files. A threshold shift is the vacuum step of a blank, which is the same stack with a layer of HfO₂, less this stack's.", "check_against_measurements": "This method missed its check: for six elements, differences between mean shifts were 0.32 V off, where 0.25 was allowed and predicting no change gives 0.44. That supports a large change's direction, and not its size. The other quantities are unchecked. Measured with Al alone, in other stacks: +40 mV for each 10¹⁴/cm² (Suarez-Segovia et al., IEEE Electron Device Letters), and +0.12 V for 0.56 nm of its oxide (Zheng et al., IEEE Transactions on Electron Devices, 2022). No measured shift was compared for Ce.", "limits": "There is no silicon channel, gate metal or fixed charge, and the layer was put at the interface by hand. The potentials have no explicit long-range electrostatics. PET-MAD's energies favour large dipoles more than r²SCAN's do, so it probably exaggerates differences between layers. The slab's free faces can set its gap. The melt's height is fixed by an assumed volume for each oxide, which the added thickness mostly repeats.", "note": "This is one small glass. Its step scatters from glass to glass by 0.6 to 1.2 V, depending on the layer, so only the mean of many is a prediction. A state's shares are as the DFT code divides it among the atoms, and another division would give other shares.", "zero_of_the_shifts": "The blank only adds HfO₂ to HfO₂, which should shift nothing, yet its vacuum step lies 0.26 ± 0.05 V from that of the stack with no layer, for an unknown cause. So the zero of these shifts is unsure by about that much, and those from the blank were mostly more negative than the measured ones.", "threshold_shift_of_all_cells_V": {"mean": -0.369, "standard_error": 0.062, "cells": 121, "mean_from_the_stack_with_no_layer": -0.102}, "r2SCAN": {"vacuum_step_hafnia_less_silica_eV": -2.215, "slab_gap_eV": 1.22, "highest_filled_state_shares": {"O": 0.96, "Si": 0.04, "Hf": 0.0, "Ce": 0.0, "Al": 0.0}, "lowest_empty_state_shares": {"O": 0.04, "Si": 0.0, "Hf": 0.0, "Ce": 0.95, "Al": 0.0}, "threshold_shift_V": 0.361, "largest_force_left_eV_per_angstrom": 0.098, "dopants": {"Al": {"effective_coordination_number": 3.93, "oxygen_bond_angstrom": 1.755, "share_of_its_oxygens_on_Si": 0.5, "share_of_its_oxygens_on_Hf": 0.38}, "Ce": {"effective_coordination_number": 5.64, "oxygen_bond_angstrom": 2.255, "share_of_its_oxygens_on_Si": 0.21, "share_of_its_oxygens_on_Hf": 0.79}}, "Si_O_Si_bridges": 43, "oxygens_on_one_Si": 10, "O_O_bonds": 0}, "structure_from_the_learned_potentials": {"cell_angstrom": [10.5, 10.5, 29.0], "elements": "O O O O O O O O O O Si O O Si O Si O Si Si Si O O Si O Si Si O O O O O O O O O Si Si Si Si O O O O Si Si Si Si O O O O O O Si O Si Si Si O Si Si O O O Si O O O O O O O Hf O O Hf O O O Hf Hf O Hf O Hf Hf Hf Hf O Hf O O Hf O O O Hf Hf Hf O O O O O O O O O O O O Hf Hf O Hf Hf O O O Hf O O Hf O O O O O Hf O O O O O O Hf O O Hf O O O O Hf O Ce Al O O Ce O O O O O Ce Ce Ce Al O O O O O Ce O O", "tags": "00000010100110011001011100111000000101111111001101010010101110101011111111121122221111221121212211222221111222121122121111112121212212212211222211111111111111111111111", "positions_angstrom": [[5.554, 1.892, 6.073], [6.562, 4.452, 5.565], [10.26, 9.547, 7.511], [0.335, 1.472, 8.629], [4.855, 10.169, 7.438], [3.696, 0.195, 5.097], [0.593, 7.026, 9.867], [0.95, 10.071, 5.184], [2.795, 5.89, 8.514], [6.982, 8.707, 7.539], [5.445, 3.518, 6.368], [3.719, 7.419, 13.268], [3.075, 1.892, 13.748], [2.313, 3.588, 6.001], [0.058, 5.784, 7.776], [4.228, 6.342, 9.265], [1.598, 2.891, 16.197], [0.138, 5.9, 6.162], [1.889, 1.726, 8.233], [4.177, 7.792, 11.758], [4.656, 7.613, 8.343], [1.122, 4.465, 9.871], [3.459, 6.839, 14.786], [7.833, 4.022, 9.829], [2.177, 0.62, 5.557], [10.296, 10.442, 8.839], [7.846, 3.954, 12.575], [3.512, 9.186, 11.197], [7.619, 1.726, 11.15], [8.821, 9.131, 5.48], [3.919, 3.954, 5.91], [5.776, 3.847, 7.957], [0.394, 7.495, 5.812], [2.238, 0.575, 7.166], [6.264, 9.827, 5.297], [7.359, 8.077, 11.897], [7.304, 8.705, 5.925], [4.014, 0.077, 10.425], [1.204, 5.806, 8.979], [8.611, 7.387, 11.057], [8.773, 0.064, 9.423], [4.989, 0.491, 14.47], [3.646, 6.644, 10.746], [0.518, 4.206, 11.358], [7.601, 5.665, 6.008], [6.919, 4.729, 8.761], [8.321, 0.282, 10.982], [5.809, 7.666, 11.619], [7.612, 5.646, 7.63], [5.681, 5.601, 9.514], [9.173, 5.46, 5.561], [9.645, 0.155, 11.896], [2.057, 3.175, 7.549], [10.387, 9.056, 5.968], [0.716, 9.765, 9.967], [5.102, 0.3, 5.954], [4.579, 1.477, 13.213], [5.566, 8.991, 8.303], [10.444, 5.631, 11.927], [0.544, 9.871, 11.59], [8.238, 3.227, 11.2], [7.103, 7.134, 5.47], [5.518, 2.783, 13.327], [1.957, 2.213, 5.135], [10.233, 7.092, 11.254], [1.336, 4.87, 5.651], [5.351, 9.869, 9.69], [9.835, 3.115, 11.141], [1.564, 3.475, 12.291], [0.382, 8.326, 12.107], [2.99, 1.082, 9.487], [7.336, 9.655, 11.549], [6.914, 7.194, 15.154], [6.267, 8.94, 15.783], [10.31, 4.982, 14.938], [1.388, 7.276, 22.371], [9.086, 4.722, 18.727], [3.277, 4.337, 18.163], [8.388, 5.91, 23.846], [10.138, 4.611, 23.475], [4.89, 2.026, 22.374], [4.89, 5.907, 23.843], [10.328, 5.948, 19.8], [8.314, 1.817, 20.195], [6.182, 0.367, 16.262], [8.352, 8.232, 18.34], [6.636, 9.859, 23.473], [6.641, 4.614, 23.474], [8.341, 9.607, 19.965], [6.595, 0.259, 19.753], [6.636, 8.387, 22.081], [1.686, 9.77, 19.123], [1.387, 2.025, 22.375], [6.656, 6.951, 18.154], [1.387, 8.716, 23.896], [8.386, 0.658, 23.85], [6.45, 5.754, 19.782], [8.254, 2.921, 18.441], [10.136, 9.861, 23.474], [3.139, 3.136, 22.089], [10.138, 3.137, 22.087], [8.385, 8.716, 23.893], [4.891, 3.467, 23.9], [3.055, 1.816, 18.266], [1.447, 1.742, 20.242], [4.89, 7.019, 20.176], [7.4, 5.198, 15.381], [4.884, 0.657, 23.845], [10.138, 8.386, 22.084], [3.138, 8.388, 22.083], [3.038, 7.193, 18.213], [8.387, 7.275, 22.368], [4.864, 3.079, 18.512], [10.222, 7.336, 18.354], [4.887, 7.275, 22.369], [3.139, 4.611, 23.476], [6.679, 1.544, 18.139], [1.389, 5.906, 23.844], [8.567, 7.279, 16.392], [9.249, 5.295, 16.489], [8.35, 6.885, 20.182], [1.473, 7.035, 20.339], [3.119, 5.78, 19.724], [2.561, 7.944, 15.624], [8.389, 3.468, 23.9], [0.738, 4.97, 17.295], [10.135, 5.858, 21.888], [1.338, 4.542, 19.897], [8.388, 2.024, 22.375], [4.926, 1.791, 20.167], [1.387, 3.464, 23.903], [3.13, 0.609, 21.889], [6.779, 9.599, 18.023], [3.138, 5.86, 21.889], [10.134, 0.608, 21.89], [3.176, 0.451, 19.779], [4.888, 8.715, 23.897], [6.635, 0.609, 21.889], [1.492, 3.257, 18.351], [4.808, 9.746, 19.742], [1.385, 0.656, 23.848], [6.64, 5.859, 21.886], [6.641, 3.138, 22.086], [3.136, 9.862, 23.474], [1.366, 0.0, 16.161], [9.99, 1.224, 15.884], [1.488, 1.887, 12.946], [1.641, 0.315, 12.231], [2.705, 5.427, 14.882], [10.207, 0.286, 19.637], [8.687, 3.239, 16.465], [9.679, 9.792, 17.626], [4.551, 0.985, 11.676], [4.92, 6.744, 15.538], [10.215, 2.053, 18.185], [1.326, 8.523, 17.229], [3.152, 1.268, 15.929], [4.867, 8.223, 17.761], [1.385, 4.606, 15.607], [7.752, 1.103, 15.284], [7.62, 7.721, 13.441], [5.019, 2.346, 16.459], [0.15, 1.775, 14.116], [4.22, 10.178, 17.076], [7.178, 3.276, 14.461], [4.806, 4.532, 20.067], [6.62, 4.15, 18.462]]}, "structure_after_r2SCAN": {"cell_angstrom": [10.5, 10.5, 29.0], "elements": "O O O O O O O O O O Si O O Si O Si O Si Si Si O O Si O Si Si O O O O O O O O O Si Si Si Si O O O O Si Si Si Si O O O O O O Si O Si Si Si O Si Si O O O Si O O O O O O O Hf O O Hf O O O Hf Hf O Hf O Hf Hf Hf Hf O Hf O O Hf O O O Hf Hf Hf O O O O O O O O O O O O Hf Hf O Hf Hf O O O Hf O O Hf O O O O O Hf O O O O O O Hf O O Hf O O O O Hf O Ce Al O O Ce O O O O O Ce Ce Ce Al O O O O O Ce O O", "tags": "00000010100110011001011100111000000101111111001101010010101110101011111111121122221111221121212211222221111222121122121111112121212212212211222211111111111111111111111", "positions_angstrom": [[5.554, 1.892, 6.073], [6.562, 4.452, 5.565], [10.26, 9.547, 7.511], [0.335, 1.472, 8.629], [4.855, 10.169, 7.438], [3.696, 0.195, 5.097], [0.646, 7.077, 9.853], [0.95, 10.071, 5.184], [2.811, 5.894, 8.547], [6.982, 8.707, 7.539], [5.445, 3.518, 6.368], [3.992, 7.65, 13.26], [3.201, 1.985, 13.617], [2.313, 3.588, 6.001], [0.058, 5.784, 7.776], [4.239, 6.354, 9.282], [1.812, 3.348, 16.16], [0.138, 5.9, 6.162], [1.889, 1.726, 8.233], [4.301, 7.913, 11.69], [4.656, 7.613, 8.343], [1.08, 4.496, 9.829], [3.69, 7.215, 14.796], [7.861, 4.085, 9.856], [2.177, 0.62, 5.557], [10.296, 10.442, 8.839], [7.914, 4.062, 12.612], [3.602, 9.31, 11.195], [7.665, 1.814, 11.19], [8.821, 9.131, 5.48], [3.919, 3.954, 5.91], [5.776, 3.847, 7.957], [0.394, 7.495, 5.812], [2.238, 0.575, 7.166], [6.264, 9.827, 5.297], [7.422, 8.175, 11.821], [7.304, 8.705, 5.925], [4.096, 0.172, 10.377], [1.212, 5.841, 8.958], [8.688, 7.496, 11.019], [8.781, 0.109, 9.433], [5.352, 1.022, 14.38], [3.685, 6.738, 10.766], [0.558, 4.284, 11.339], [7.601, 5.665, 6.008], [6.919, 4.729, 8.761], [8.359, 0.368, 10.985], [5.911, 7.726, 11.457], [7.612, 5.646, 7.63], [5.677, 5.592, 9.521], [9.173, 5.46, 5.561], [9.688, 0.221, 11.892], [2.057, 3.175, 7.549], [10.387, 9.056, 5.968], [0.725, 9.777, 9.968], [5.102, 0.3, 5.954], [4.735, 1.788, 13.045], [5.566, 8.991, 8.303], [10.474, 5.7, 11.912], [0.581, 9.928, 11.584], [8.282, 3.31, 11.229], [7.103, 7.134, 5.47], [5.446, 3.238, 13.107], [1.957, 2.213, 5.135], [10.298, 7.166, 11.237], [1.336, 4.87, 5.651], [5.415, 9.921, 9.666], [9.878, 3.172, 11.21], [1.691, 3.584, 12.199], [0.442, 8.386, 12.123], [3.019, 1.136, 9.479], [7.361, 9.762, 11.558], [7.104, 7.584, 15.188], [6.607, 9.412, 15.729], [10.617, 5.487, 14.852], [1.692, 7.83, 22.261], [9.306, 5.243, 18.705], [3.52, 4.85, 18.078], [8.692, 6.464, 23.737], [10.442, 5.165, 23.366], [5.194, 2.581, 22.264], [5.194, 6.461, 23.733], [10.62, 6.474, 19.684], [8.592, 2.326, 20.106], [6.45, 0.812, 16.206], [8.635, 8.73, 18.218], [6.94, 10.413, 23.363], [6.945, 5.168, 23.364], [8.652, 10.144, 19.86], [6.895, 0.8, 19.674], [6.94, 8.941, 21.971], [1.995, 10.322, 19.016], [1.691, 2.579, 22.265], [6.942, 7.45, 18.021], [1.691, 9.27, 23.786], [8.69, 1.212, 23.74], [6.768, 6.275, 19.664], [8.518, 3.441, 18.368], [10.44, 10.415, 23.364], [3.443, 3.69, 21.98], [10.442, 3.691, 21.978], [8.689, 9.27, 23.783], [5.195, 4.021, 23.79], [3.378, 2.335, 18.158], [1.755, 2.297, 20.122], [5.198, 7.558, 20.036], [7.584, 5.591, 15.328], [5.188, 1.212, 23.736], [10.442, 8.94, 21.974], [3.442, 8.942, 21.974], [3.297, 7.72, 18.1], [8.691, 7.829, 22.259], [5.134, 3.63, 18.412], [10.526, 7.924, 18.295], [5.191, 7.829, 22.259], [3.443, 5.165, 23.366], [6.95, 2.055, 18.045], [1.693, 6.46, 23.734], [8.852, 7.706, 16.317], [9.468, 5.708, 16.333], [8.634, 7.449, 20.067], [1.767, 7.568, 20.23], [3.393, 6.307, 19.62], [2.681, 8.324, 15.477], [8.693, 4.022, 23.79], [0.936, 5.445, 17.265], [10.439, 6.412, 21.778], [1.621, 5.067, 19.826], [8.692, 2.578, 22.266], [5.223, 2.34, 20.069], [1.691, 4.019, 23.794], [3.434, 1.163, 21.779], [7.054, 10.106, 17.972], [3.442, 6.414, 21.78], [10.438, 1.163, 21.781], [3.473, 0.993, 19.686], [5.191, 9.269, 23.787], [6.939, 1.163, 21.78], [1.763, 3.733, 18.321], [5.097, 10.293, 19.66], [1.689, 1.21, 23.738], [6.944, 6.413, 21.776], [6.945, 3.692, 21.977], [3.44, 10.416, 23.364], [1.66, 0.501, 16.138], [10.184, 1.69, 15.859], [1.609, 1.989, 12.83], [1.686, 0.386, 12.196], [3.041, 5.756, 14.94], [10.49, 0.787, 19.549], [8.934, 3.688, 16.41], [9.919, 10.321, 17.486], [4.689, 1.141, 11.575], [5.106, 7.255, 15.639], [10.477, 2.544, 18.146], [1.582, 9.041, 17.12], [3.41, 1.788, 15.827], [5.146, 8.746, 17.775], [1.628, 5.058, 15.603], [7.983, 1.612, 15.245], [7.647, 7.849, 13.381], [5.342, 2.925, 16.308], [0.341, 2.016, 14.056], [4.488, 10.68, 16.955], [7.022, 3.646, 14.46], [5.096, 5.076, 19.949], [6.891, 4.668, 18.352]]}, "run_times": ["melt and quench of 2 cells with the learned potential PET-MAD, 64 runs (167 atoms): 2,063 to 5,557 s each on 4 vCPUs (AMD EPYC, Intel Xeon).", "r²SCAN relaxation, 128 runs (167 atoms): 404 to 10,695 s each on 16 vCPUs (AMD EPYC, Intel Xeon).", "HSE06 single point, 3 runs (167 atoms): 471 to 1,102 s each on 16 vCPUs (AMD EPYC, Intel Xeon)."]}